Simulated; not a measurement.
{"formula": "RbTbSe2", "space_group": "R-3m", "property": "relaxed structure and ground state", "method": {"name": "PBE+D3", "program": "our DFT code", "in_general": "The crystal is relaxed with density functional theory in our DFT code, a plane-wave PAW code, using PBE+D3, with spin. That is PBE, a GGA functional, with the D3(BJ) correction for dispersion forces. DFT starts from a learned potential's guess (PET-MAD or PET-OMat) where that lies near the starting structure, and from the starting structure too where the guess goes far. A few collinear magnetic orders are tried wherever a moment survives, and the relaxation keeps the starting symmetry unless such an order lowers it. All this is at 0 K, for perfectly ordered crystals, without zero-point energy, spin–orbit coupling or a Hubbard U.", "caveats": ["Holding 4f in the core can leave false steps in formation energy against La and Lu, which keep it in the valence. We haven't measured them in PBE+D3. A frozen 4f shell overstates the lanthanides' contraction. In our r²SCAN tests against measured cells, insulators' volumes were typically 2% too large with Pr or Nd and 1 to 2% too small with Dy to Tm, against 0.5% too large with Y, La or Lu.", "Our PAW files hold the 4f electrons of Tb in the core, as those of a trivalent ion, so its 4f moments and levels are left out unless a method treats that shell by name."]}, "notes": ["Tb is calculated as trivalent, with its 4f electrons held in the core, so their moment and levels are left out. Its PAW file is pslibrary's, regenerated by Quantum ESPRESSO 7.5's atomic code with an added f projector that was set by agreement with VASP.", "Holding 4f in the core can leave false steps in formation energy against La and Lu, which keep it in the valence. We haven't measured them in PBE+D3. A frozen 4f shell overstates the lanthanides' contraction. In our r²SCAN tests against measured cells, insulators' volumes were typically 2% too large with Pr or Nd and 1 to 2% too small with Dy to Tm, against 0.5% too large with Y, La or Lu."], "values": {"volume_Å3_per_atom": 30.08, "density_g_per_cm3": 5.55, "formation_energy_eV_per_atom": -1.774, "band_gap_eV": 1.84, "least_direct_gap_eV": 2.55, "magnetic_order_without_4f_moments": "none"}, "structure": {"cell": {"a": 4.195, "c": 23.687}, "sites": [["Rb", "3a", 0, 0, 0], ["Tb", "3b", 0, 0, 0.5], ["Se", "6c", 0, 0, 0.233]], "relaxed_in": "PBE+D3", "starting_structure": "a measured one from the Crystallography Open Database", "before_relaxation": {"space_group": "R-3m", "cell": {"a": 4.22, "c": 23.631}, "sites": [["Rb", "3a", 0, 0, 0], ["Tb", "3b", 0, 0, 0.5], ["Se", "6c", 0, 0, 0.2327]]}}, "measured": ["Measured at 153 K: a = 4.220 Å and c = 23.631 Å (Deng et al., Inorganic Chemistry, 2002; COD 4318775). The relaxed volume is 0.9% smaller. In the measured cell, the relaxed fractional coordinates put every atom within 0.01 Å of its measured place."], "notes_on_the_results": {"notes": ["Relaxed RbTbSe₂: space group R-3m, 4 atoms in the primitive cell, 30.08 Å³ per atom, 5.55 g/cm³", "Neighbours: Rb has 6 Se at 3.39 Å [RbSe₆ octahedron, angles 76 to 104°]. Tb has 6 Se at 2.89 Å [TbSe₆ octahedron, angles 87 to 93°]. Se has 3 Tb at 2.89 Å and 3 Rb at 3.39 Å.", "Formation energy: −1.774 eV per atom, from bcc Rb (space group Im-3m), hcp Tb (space group P6_3/mmc) and trigonal Se (space group P3_121).", "Magnetism: no moments survive from a start with parallel spins. Tb's 4f moment is left out, since its 4f electrons are held in the core.", "Band gap (PBE+D3): 1.84 eV, indirect, from Γ to the zone-boundary point k = (0, 0.5, 1). The least direct gap is 2.55 eV, at the zone-boundary point k = (0, 0.5, 1). Here k is in the reciprocal axes of the conventional cell."]}, "run_times": {"this_calculation": ["Our DFT code, PBE+D3 single point, 2 runs (4 atoms): 3 s (392 k-points) and 4 s (100 k-points, spin-polarised) on 4 vCPUs (AMD EPYC).", "Our DFT code, PBE+D3 relaxation (4 atoms, 100 k-points, 5 steps): 9 s on 4 vCPUs (AMD EPYC).", "Our DFT code, PBE+D3 single point with band energies, 2 runs (4 atoms, 100 k-points): 2 s (bands at 8 k-points) and 3 s (bands at 68 k-points) on 4 vCPUs (AMD EPYC).", "s-dftd3, D3 dispersion energies at several volumes (4 atoms): 1 s on 4 vCPUs (Intel Xeon).", "Together these used 88 vCPU-seconds."]}}